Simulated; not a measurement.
{"formula": "CrNi2Rh", "space_group": "Pmm2", "property": "Bader charges", "method": {"name": "r²SCAN, with Bader's analysis of the density", "program": "our DFT code", "known_error": "In our tests on over 100 crystals, our DFT code's and VASP's mean charges of an element differed by 0.01 e in the median, and by about 0.3 e at most, in perchlorates, where our DFT code's match a calculation with all the electrons."}, "notes": ["Sites are numbered by element in the order of the structure's list, and are given only where an element's atoms differ by 0.05 e or more.", "A Bader charge is not an oxidation state: in a salt it's usually smaller, and in an alloy it also counts how the atoms share the space.", "Our own script averages the atoms' charges, and gives any maximum of the density on a bond between two like atoms of a non-metal or metalloid to those atoms.", "Electrons between the atoms, as in an electride, count as an atom's unless the density has a maximum there.", "The remaining notes are on the crystal's structure and ground state.", "r²SCAN puts the magnetic metals Cr, Fe and Co too low in energy beside many of their compounds, so one that has been made can seem unstable, most of all where that element is among its competing phases.", "r²SCAN can give a metal moments that are too large, or that the real one lacks, and can choose the wrong order."], "structure": {"cell": {"a": 2.606, "b": 3.572, "c": 5.113}, "sites": [["Cr", "1a", 0, 0, 0], ["Ni", "1a", 0, 0, 0.4792], ["Ni", "1d", 0.5, 0.5, 0.2499], ["Rh", "1d", 0.5, 0.5, 0.7435]], "relaxed_in": "r²SCAN", "starting_structure": "a calculated one from the Alexandria database"}, "values": {"mean_charges_e": {"Cr": 0.84, "Ni": -0.13, "Rh": -0.57}, "charges_of_unlike_sites_e": {"Ni1": -0.04, "Ni2": -0.23}, "mean_basin_volumes_Å3": {"Cr": 9.8, "Ni": 11.3, "Rh": 15.2}}, "ground_state": {"method": "r²SCAN", "program": "our DFT code", "energy_above_hull_meV_per_atom": 71, "magnetic_order": "antiferromagnetic"}, "run_times": {"this_property": ["Our DFT code, r²SCAN single point with Bader charges (8 atoms, 960 k-points, spin-polarised): 53 s on 16 vCPUs (Intel Xeon)."]}}